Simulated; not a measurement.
{"formula": "HgSnSe", "space_group": "Cmme", "property": "Bader charges", "method": {"name": "r²SCAN+rVV10, with Bader's analysis of the density", "program": "our DFT code", "known_error": "In our tests on over 100 crystals, our DFT code's and VASP's mean charges of an element differed by 0.01 e in the median, and by about 0.3 e at most, in perchlorates, where our DFT code's match a calculation with all the electrons."}, "notes": ["A Bader charge is not an oxidation state: in a salt it's usually smaller, and in an alloy it also counts how the atoms share the space.", "Our own script averages the atoms' charges, and gives any maximum of the density on a bond between two like atoms of a non-metal or metalloid to those atoms.", "Electrons between the atoms, as in an electride, count as an atom's unless the density has a maximum there.", "The values leave out spin–orbit coupling."], "values": {"mean_charges_e": {"Hg": -0.01, "Sn": 0.9, "Se": -0.88}, "mean_basin_volumes_Å3": {"Hg": 27.3, "Sn": 23.2, "Se": 29.1}}, "structure": {"cell": {"a": 5.914, "b": 6.014, "c": 8.958}, "sites": [["Hg", "4c", 0, 0, 0], ["Sn", "4g", 0, 0.25, 0.3358], ["Se", "4g", 0, 0.25, 0.6444]], "relaxed_in": "r²SCAN+rVV10", "starting_structure": "a calculated one from the Alexandria database"}, "ground_state": {"method": "r²SCAN+rVV10", "program": "our DFT code", "energy_above_hull_meV_per_atom": 43, "magnetic_order": "none"}, "notes_on_the_results": {"notes": ["The remaining notes are on the crystal's structure and ground state.", "The crystal's relaxation began in space group C2/m with 6 atoms in the primitive cell, and ended within 0.03 Å of the higher symmetry of space group Cmme."]}, "run_times": {"this_property": ["Our DFT code, r²SCAN+rVV10 single point with Bader charges (6 atoms, 588 k-points): 12 s on 16 vCPUs (AMD EPYC)."]}}